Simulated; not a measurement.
{"formula": "Ca3Ir2Zn3", "space_group": "Pnma", "property": "Mössbauer parameters", "of": {"nucleus": "193Ir"}, "method": {"name": "r²SCAN", "program": "dft", "known_error": "These runs use's own PAW data, which differ from the ground state's."}, "notes": ["Spin–orbit coupling is left out, which can move the gradients at and beside Ir. In our tests it moved some heavy elements' by next to nothing, and Bi's in Bi₂Se₃ by over half.", "Where the asymmetry is near 1, the signs and Vzz's axis say little."], "structure": {"cell": {"a": 7.851, "b": 15.211, "c": 5.683}, "sites": [["Ca", "4c", 0.1802, 0.25, 0.126], ["Ca", "8d", 0.0389, 0.1049, 0.6133], ["Ir", "8d", 0.1187, 0.6062, 0.8888], ["Zn", "4c", 0.3411, 0.25, 0.588], ["Zn", "8d", 0.173, 0.0369, 0.1096]], "relaxed_in": "r²SCAN", "starting_structure": "a calculated one from the Alexandria database"}, "values": {"sites": {"Ir": {"isomer_shift_mm_per_s": 1.17, "quadrupole_splitting_mm_per_s": 1.82, "Vzz_1e21_V_per_m2": 10.2, "asymmetry": 0.98}}}, "ground_state": {"method": "r²SCAN", "program": "dft", "energy_above_hull_meV_per_atom": 31, "magnetic_order": "none"}, "notes_on_the_results": {"notes": ["The parameters are for atoms at rest. Velocities are for the γ ray of 73 keV. The splitting has the sign of eQVzz, for the ground level's tabulated quadrupole moment Q of +751 mb (Stone, IAEA, INDC(NDS)-0833, 2021).", "At Ir the asymmetry is so near 1 that the quadrupole splitting and Vzz have no sign.", "By Löwdin's projections in the DFT code, Ir's d orbitals hold 8.54 electrons, and dxy + dx²−y² − (dxz + dyz)/2 − dz² is −0.03, with z along the axis of Vzz. These counts move charge from anions to cations, so they compare only between sites with like neighbours, and to about 0.03 electron. A positive imbalance makes Vzz more positive, but uneven p orbitals, which aren't counted, often outweigh it.", "The isomer shift is against Ir metal, from the density at the nucleus by a straight line that is fitted to the measured shifts of 7 sites. So few sites make the known error itself unsure, and five of them are complex ions, which we calculated in salts of our own choice."]}, "run_times": {"this_property": ["r²SCAN single point with electric field gradients (32 atoms, 168 k-points): 3.1 min on 4 vCPUs (Intel Xeon).", "r²SCAN single point with electric field gradients on a coarser k-mesh as a check (32 atoms, 80 k-points): 1.7 min on 4 vCPUs (Intel Xeon).", "r²SCAN single point (32 atoms, 140 k-points): 74 s on 16 vCPUs (Intel Xeon).", "Together these used 39 vCPU-minutes."]}}